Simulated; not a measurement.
{"formula": "NiPd5", "space_group": "P4/mmm", "property": "magnetic ground state among collinear orders", "method": {"name": "r²SCAN", "program": "dft", "known_error": "On metals of V to Ni other than oxides and halides in our tests, it told rightly whether a magnet has a net moment or is an antiferromagnet in 82 of 96, made strong magnets' net moments 14% too large on average, and gave moments to 13 of 22 that have no magnetic order."}, "notes": ["The moments are spins alone, and a site's is that within a sphere whose radius is about 0.4 of its atom's shortest bond.", "A label such as Pd1 counts that element's sites, in the structure's order.", "Moments that are too large can reverse the polarisation's sign, as they do in iron.", "In our tests r²SCAN made most magnetic metals' net moments too large, a few by over half. A weak moment can be several times too large, and even a large one may not be real."], "caution": "Some of these results are doubtful; see the notes after them.", "values": {"magnetic_order": "ferromagnetic", "kind_of_order_is_decided_in_this_method": true, "net_moment_μB_per_formula_unit": 2.69, "magnetisation_T": 0.37, "site_moments_μB": {"Ni": 1.11, "Pd1": 0.35, "Pd2": 0.32, "Pd3": 0.37}, "spin_polarisation_at_fermi_level_percent": -67, "list_of_orders": [{"order": "parallel spins", "energy_meV_per_magnetic_atom": 0}, {"order": "the ground state's order", "energy_meV_per_magnetic_atom": 12.4}, {"order": "another order (no moment on Pd)", "energy_meV_per_magnetic_atom": 19.8}, {"order": "spins opposed in 1/4 of the Ni–Ni pairs at 2.75 Å and half at 3.89 Å (no moment on Pd)", "energy_meV_per_magnetic_atom": 105}, {"order": "spins opposed in all of the Ni–Ni pairs at 2.75 Å and none at 3.89 Å (no moment on Pd)", "energy_meV_per_magnetic_atom": 116}]}, "structure": {"cell": {"a": 2.753, "c": 11.313}, "sites": [["Ni", "1a", 0, 0, 0], ["Pd", "1d", 0.5, 0.5, 0.5], ["Pd", "2g", 0, 0, 0.3252], ["Pd", "2h", 0.5, 0.5, 0.1483]], "relaxed_in": "r²SCAN", "starting_structure": "a calculated one from the Alexandria database"}, "ground_state": {"method": "r²SCAN", "program": "dft", "energy_above_hull_meV_per_atom": 2}, "notes_on_the_results": {"notes": ["By their coarse meshes of k-points, the list's energies can be several meV off.", "The polarisation is averaged over about 0.1 eV, and is negative since it favours the minority spin.", "This is the lowest state found from 11 collinear starts. The list's distances and energies, per Ni, are from rougher runs with fewer k-points, on the structure relaxed from parallel spins. With the two compared states relaxed and with the full k-points, the best other state of short period lies 28 meV per Ni higher. An order that turns over less often, as with two layers up and two down, lies closer to parallel spins, at +18.0 meV per Ni with the full k-points, but isn't counted as the best other state. The list leaves out further states, from +130 up."]}}